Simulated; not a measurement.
{"material": "amorphous Hf₅₃La₁₉Y₁₉Si₉ oxide", "nominal_atomic_percent": {"Hf": 18.86, "La": 6.76, "O": 64.41, "Si": 3.2, "Y": 6.76}, "how_its_cells_were_made": "The learned potential PET-MAD-S 1.6 cooled 6 melts of about 101 atoms (starting temperature 4000 to 4500 K) at 89 to 99 K/ps, with its pressure corrected to DFT's, to 45% of their starting temperature, and then to 300 K in a few ps. VASP, in r²SCAN+rVV10 without spin, then relaxed each glass's atoms and volume at 0 K. Springs kept the hot anions from pairing. So fast a quench leaves more disorder than a real glass has, and the composition may really crystallise or unmix.", "cells": 6, "density": {"method": "The volume that VASP's r²SCAN+rVV10 gave after the learned potential's quench.", "known_error": "It was 4% from the measured density (root mean square) in 45 oxide glasses and dense films.", "g_per_cm3": 7.45}, "thermal_conductivity": {"method": "Calculated by the harmonic theory of Allen and Feldman, in r²SCAN+rVV10 without spin, by our plane-wave PAW DFT code. That relaxed each cell's atoms again at its volume, to 0.003 eV/Å, and found its force constants by perturbation theory, at 500 eV and Γ. They were interpolated to 4×4×4 wavevectors, with the long-ranged forces of the Born charges. A mode's diffusivity sums its couplings to the others by the heat flux, and we gave that sum's delta function a Gaussian's standard deviation of 1 to 1.1 meV, which is four spacings of the lower half of the modes. The modes have Bose–Einstein statistics, and the structure is frozen at every temperature. Anharmonicity, the long free paths of sound waves, any electrons' heat and a film's interfaces are left out.", "known_error": "It usually reads low, and it failed its check on films. For about 55 bulk oxide glasses at room temperature, it gave a median 0.8 of the measured value, and 0.65 to 1.1 for eight in ten. About a quarter of those were measured as diffusivities, which we multiplied by our own heat capacities. For 19 oxide and nitride films the median was 0.8 too, but that range was 0.5 to 1.6, and it predicted the changes between one laboratory's films no better than assuming none. In–Zn and In–Ga–Zn oxides read 0.45 to 0.75, and no oxide of Hf or Zr could be checked. Other temperatures are nearly unchecked, and the cold values can be much lower still, as Si₃N₄'s was at 100 K.", "numerical_tests": "In tests on three to fourteen oxide cells each, other k-points, a higher cutoff or HSE06 moved the value at 300 K by under 2%. Twice the atoms moved Al₂O₃'s by 2%, and SiO₂'s by −1 ± 8%. VASP's force constants, with our own sum, agreed within 3% in two cells.", "cautions": ["Some of these results are doubtful; see the notes after them."], "at_300_k_w_per_m_k": 0.786, "its_standard_error_over_the_cells": 0.005, "by_cell_at_300_k_w_per_m_k": {"1": 0.795, "2": 0.783, "3": 0.804, "4": 0.775, "5": 0.777, "6": 0.785}, "thermal_diffusivity_at_300_k_mm2_per_s": 0.333, "by_temperature_w_per_m_k": {"100 K": 0.409, "150 K": 0.556, "200 K": 0.661, "250 K": 0.735, "300 K": 0.786, "400 K": 0.849, "500 K": 0.884, "600 K": 0.904}, "notes_on_the_results": {"cautions": ["In cell 1, the Bragg reflections are near or over our limit for a glass, so there may be some crystalline order.", "In cells 5 and 6, some interpolated modes away from Γ are imaginary, and are left out."]}}, "minimum_thermal_conductivity": {"method": "Cahill and Pohl's formula, for comparison, with the speeds of sound from Voigt's averages of VASP's r²SCAN+rVV10 elastic constants. For those a learned potential proposed how the ions follow a strain.", "known_error": "For about 75 oxides and nitrides, the value at 300 K was a median 1.0 times the measured one, and 0.7 to 1.6 for eight in ten. Such cells' Young's moduli average about a fifth under the measured ones, so the speeds are probably a tenth low.", "longitudinal_and_transverse_speeds_km_per_s": [4.78, 2.46], "at_300_k_w_per_m_k": 0.87, "at_high_temperature_w_per_m_k": 0.96}, "thermodynamics": {"method": "Our harmonic sums over the same r²SCAN+rVV10 modes of our DFT code, at constant volume.", "known_error": "They weren't checked against measurements. They leave out anharmonicity, expansion, the glass transition and the configurational entropy.", "heat_capacity_j_per_g_k": {"100 K": 0.14, "150 K": 0.205, "200 K": 0.255, "250 K": 0.291, "300 K": 0.317, "400 K": 0.351, "500 K": 0.37, "600 K": 0.382}, "vibrational_entropy_at_300_k_j_per_k_and_mole_of_atoms": 21.2, "zero_point_energy_mev_per_atom": 66.0}, "vibrations": {"method": "Our sums over the same harmonic r²SCAN+rVV10 modes and Allen–Feldman diffusivities of our DFT code, with the cells pooled. A participation ratio is 1 where all atoms share a mode's energy equally.", "known_error": "They weren't checked against measurements. In four cells of various glasses, VASP's wavenumbers agreed within about 5 cm⁻¹ (root mean square). So small a cell describes the lowest band poorly, and overstates a localised mode's participation ratio.", "columns": ["per cent of the modes", "their mean diffusivity in mm²/s", "per cent of the conductivity at 300 K", "their mean participation ratio at Γ", "per cent of the infrared intensity at Γ, by the Born charges of every cell"], "by_wavenumber_per_cm": {"0 to 100": [10.8, 0.537, 22.4, 0.23, 1.4], "100 to 200": [20.6, 0.356, 27.5, 0.31, 6.7], "200 to 300": [16.2, 0.277, 15.6, 0.37, 20.0], "300 to 400": [13.8, 0.298, 12.8, 0.33, 26.5], "400 to 500": [13.3, 0.295, 10.6, 0.31, 18.6], "500 to 600": [10.9, 0.284, 7.0, 0.29, 10.9], "600 to 700": [6.3, 0.273, 3.2, 0.22, 5.1], "700 to 800": [3.8, 0.101, 0.6, 0.11, 2.2], "800 to 900": [2.0, 0.039, 0.1, 0.05, 2.8], "900 to 1000": [1.9, 0.058, 0.1, 0.04, 4.4], "1000 to 1100": [0.5, 0.038, 0.0, 0.03, 1.1], "1100 to 1200": [0.1, 0.027, 0.0, 0.02, 0.2]}}, "dielectric_response": {"method": "Perturbation theory in r²SCAN+rVV10 by our DFT code, on a shifted 2×2×2 mesh, with the ions' part from the harmonic modes at Γ. One soft mode can dominate that part in a cell, so these are medians over every cell.", "known_error": "These weren't themselves checked against measurements. In 356 oxide cells both constants were a median 2% above those of a method in VASP, whose static constant erred by about 25% against measured oxides. That one was 1.6 to 1.8 times too high for five of nine films with much La or Zr, and only 0.4 to 0.6 of the four highest measured constants, those of Nb₂O₅, SrTa₂O₆, LaLuO₃ and a bismuth borate.", "electronic_dielectric_constant": 4.07, "static_dielectric_constant": 20.6, "mean_born_charges_e": {"Hf": 4.82, "La": 4.18, "O": -2.43, "Si": 3.35, "Y": 3.86}}, "run_times": ["r²SCAN+rVV10 relaxation, perturbation theory with a field and Allen–Feldman sums in our DFT code, 6 runs (99 to 101 atoms): 794 to 992 s each on 16 vCPUs (AMD EPYC)."]}